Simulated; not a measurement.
{"formula": "V3Sb2", "space_group": "C2/m", "property": "magnetocrystalline anisotropy and orbital moments", "method": {"name": "r²SCAN with spin–orbit coupling, in the projected form, by second variation, summed by tetrahedra, without the spins' canting", "program": "dft", "known_error": "On 20 ferromagnetic metals in our tests, given their measured structures and orders, it had the measured easy direction for 16 and the anisotropy constant within a factor of two for 10, but another order can reverse its sign. r²SCAN has no unique form for spins that can tilt. On 60 random magnets with small cells, in the DFT code but with smearing, older PAW data and coarser k-meshes, the spin–orbit part in its multicollinear form, which we trust less, differed from the projected form's by a median of 21%, and had the other sign for 6."}, "notes": ["These values belong to the calculated collinear order, which may well not be the real one, and another order would have others.", "The anisotropy field is 2K/M, the magnetic hardness is √(K/μ₀M²), and the bound on the energy product is for a coercivity as large as that field.", "The remaining notes are on the crystal's structure and ground state.", "A non-collinear magnetic order, of which none was calculated, may be lower.", "r²SCAN can give a metal moments that are too large, or that the real one lacks, and can choose the wrong order.", "r²SCAN's large moments on V made several metals' volumes over 5% too large in our tests."], "caution": "The crystal's structure or ground state is in some doubt; see the notes after the results.", "values": {"anisotropy_constant_MJ_per_m3": 0.3, "anisotropy_energy_meV_per_magnetic_atom": 0.058, "easy_axis": "[0.55 0 1]", "hard_axis": "[1 0 −0.59]", "direction_is_clear_of_the_k_point_error": true, "anisotropy_field_T": 3.2, "magnetic_hardness_parameter": 2.57, "bound_on_the_energy_product_kJ_per_m3": 11, "spin_magnetisation_T": 0.24, "orbital_moments_μB": {"spins along [0.55 0 1]": {"V2": -0.021, "V1": -0.022, "Sb1": -0.002}, "spins along b": {"V2": -0.016, "V1": -0.009, "Sb1": 0.002}}}, "structure": {"cell": {"a": 9.501, "b": 5.849, "c": 7.317, "beta": 112.96}, "sites": [["V", "4i", 0.0916, 0, 0.3485], ["V", "8j", 0.1464, 0.2471, 0.6768], ["Sb", "4i", 0.1646, 0, 0.0071], ["Sb", "4i", 0.393, 0, 0.6665]], "relaxed_in": "r²SCAN", "starting_structure": "a calculated one from the Materials Project"}, "ground_state": {"method": "r²SCAN", "program": "dft", "energy_above_hull_meV_per_atom": 36, "magnetic_order": "ferrimagnetic"}, "notes_on_the_results": {"notes": ["In the calculated order, spins are opposed in all of the V1–V2 pairs at 2.63 Å and in all at 2.67 Å. An element's sites are numbered as they come in the structure. The real crystal's pattern can be another.", "Spin–orbit coupling is added to the collinear state by second variation. In r²SCAN the spin moments within atomic spheres are V2 1.61, V1 −1.50, Sb2 −0.03 μB.", "The easiest direction is [0.55 0 1]. Spins along b cost 0.058 meV per magnetic atom more, and along [1 0 −0.59], the hardest, 0.175. The barrier between the first two is K = 0.300 MJ/m³, to within about 0.032 from the k-points and how they are summed.", "In meV per magnetic atom, the energy along b less that along [0.55 0 1] is made of +0.068 from spin–orbit coupling in second variation with smearing, −0.006 from removing the smearing and −0.004 from the dipolar fields between the atoms (without a sample's shape). Half the change in each element's spin–orbit energy is V +0.015, Sb +0.049. That splits what two elements cause together equally between them, and would add up to the first part if second order were exact.", "Orbital moments are means over a site's atoms, projected on orthogonalised (Löwdin) atomic orbitals, in second variation, and positive where parallel to the atom's spin.", "The dipolar part is summed over the spin density of the run without spin–orbit coupling. It leaves out each atom's field on itself, taking an atom to be all the points that lie nearest to it.", "In its projected form, r²SCAN sees the spin density only along the direction that is being tested, so a tilt of the spins away from that direction has no exchange field. Symmetry lets the spins cant when they lie along some of these directions. The projected form leaves out the energy of that canting, which can exceed the whole anisotropy, and reverse its sign.", "The finest k-mesh has 1,920 points. The directions' energies are summed on it by tetrahedra, which have no smearing but converge more slowly with the k-mesh. The density, the spin and orbital moments and the elements' shares have a Gaussian smearing of 0.1 eV. The PAW data and the cutoff, of 429 eV, are the defaults of the DFT code.", "The anisotropy is for 0 K, and includes the dipolar energy. We haven't tested the orbital moments against measurements. The anisotropy belongs to the distorted crystal, and can be quite different in space group R-3m, with which the relaxation began.", "The remaining notes are on the crystal's structure and ground state.", "The crystal's relaxation began in space group R-3m with 10 atoms in the primitive cell, and didn't keep that symmetry.", "Learned potentials relaxed some other structures of this formula and put them higher, and DFT didn't calculate them, so one may still be lower."]}, "run_times": {"this_property": ["r²SCAN single point (10 atoms, 240 k-points, spin-polarised): 22 s on 8 vCPUs (Intel Xeon).", "NumPy and SciPy, dipolar sum over the spin density: 4 s on 8 vCPUs (Intel Xeon).", "r²SCAN single point with force-theorem magnetic anisotropy, continued from the converged state (10 atoms, 240 k-points, 1,920-point k-mesh for the non-self-consistent bands, spin-polarised): 2.9 min on 8 vCPUs (Intel Xeon).", "Together these used 27 vCPU-minutes."]}}